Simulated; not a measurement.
{"formula": "Sr3Au9In2", "space_group": "Immm", "property": "relaxed structure and formation energy", "method": {"name": "r²SCAN", "program": "dft", "known_error": "On alloys and other crystals with few anions or none in our tests, it missed measured formation enthalpies by 0.05 eV per atom and volumes by 1.5% on average. Its competing phases and elements may have used any of our builds. Put on one zero, their energies agreed within 0.13 meV per atom in nine of ten, but about one magnetic run in fifty ended in another state."}, "notes": ["A learned potential took the relaxation's first steps, and DFT finished it. No distortion of lower symmetry was looked for, except any that an order of spins or orbitals brings, so the crystal may be unstable against one.", "The values with spin–orbit coupling rest on a further run, with no atom moved. All the others leave it out.", "The hull is built from a list of measured and predicted phases of these elements, in the same method. Most of those were relaxed by a learned potential and then loosely by DFT, which in a few left the potential's cell as it was.", "In our tests the cohesive energies of 22 transition metals missed by 0.4 eV per atom on average, and a compound carries its elements' errors in proportion.", "The states at the Fermi level are averaged over about 0.1 eV.", "A label such as Sr1 counts that element's sites, in the structure's order.", "The formation energy is relative to fcc Sr (ferromagnetic in r²SCAN, unlike the real metal; the moments lower that metal by about 8 meV per Sr atom), fcc Au and tetragonal In.", "Our list of phases has no other structure of this formula, so none was compared."], "values": {"formation_energy_eV_per_atom": -0.6, "energy_above_hull_meV_per_atom": 16, "cohesive_energy_eV_per_atom": 3.53, "band_gap_eV": 0.0, "states_at_fermi_level_per_eV_per_atom": 0.34, "unenhanced_sommerfeld_coefficient_mJ_per_K2_per_mol_of_atoms": 0.81, "density_g_per_cm3": 11.71, "volume_Å3_per_atom": 22.94, "magnetic_order": "none", "formation_energy_with_spin_orbit_eV_per_atom": -0.598, "band_gap_with_spin_orbit_eV": 0.0, "states_at_fermi_level_with_spin_orbit_per_eV_per_atom": 0.35, "dimensions_of_bonding": 3, "is_polar": false, "nearest_neighbours_Å": {"Au–Au": 2.72, "Au–In": 2.81, "Sr–Au": 3.25}, "neighbours": {"Sr1": "12 Au (8 at 3.46 and 4 at 3.47 Å), 4 In at 3.89 Å and 2 Sr at 4.03 Å", "Sr2": "14 Au at 3.25 to 3.75 Å, 2 In at 3.49 Å and 1 Sr at 4.03 Å", "Au1": "4 Au at 2.83 Å, 4 In at 2.96 Å and 4 Sr at 3.75 Å", "Au2": "4 Au (2 at 2.78, 1 at 2.83 and 1 at 2.96 Å), 2 In at 3.01 Å and 4 Sr (2 at 3.28, 1 at 3.47 and 1 at 3.58 Å)", "Au3": "4 Au (1 at 2.72, 2 at 2.78 and 1 at 2.96 Å), 1 In at 2.81 Å and 5 Sr (2 at 3.25, 2 at 3.46 and 1 at 3.70 Å)", "In": "8 Au (2 at 2.81, 2 at 2.96 and 4 at 3.01 Å), 4 Sr (2 at 3.49 and 2 at 3.89 Å) and 1 In at 3.71 Å"}, "lowest_mixture_of_other_formulas": [{"formula": "SrAu5In", "space_group": "I-4m2", "share_of_atoms": 0.42, "formation_energy_eV_per_atom": -0.485, "structure_is_from": "the Materials Project"}, {"formula": "SrAu2", "space_group": "Imma", "share_of_atoms": 0.317, "formation_energy_eV_per_atom": -0.793, "structure_is_from": "the Materials Project"}, {"formula": "Sr10Au27In17", "space_group": "Pm", "share_of_atoms": 0.263, "formation_energy_eV_per_atom": -0.611, "structure_is_from": "the Materials Project"}], "energy_above_that_mixture_meV_per_atom": 16}, "structure": {"cell": {"a": 4.619, "b": 9.958, "c": 13.965}, "sites": [["Sr", "2a", 0, 0, 0], ["Sr", "4i", 0, 0, 0.2884], ["Au", "2d", 0.5, 0, 0.5], ["Au", "8l", 0, 0.2905, 0.137], ["Au", "8l", 0, 0.3632, 0.3428], ["In", "4h", 0, 0.1862, 0.5]], "relaxed_in": "r²SCAN", "before_relaxation": {"source": "a calculated one from the Alexandria database", "space_group": "Immm", "cell": {"a": 4.632, "b": 10.226, "c": 13.978}, "sites": [["Sr", "2a", 0, 0, 0], ["Sr", "4i", 0, 0, 0.2914], ["Au", "2d", 0.5, 0, 0.5], ["Au", "8l", 0, 0.2904, 0.1367], ["Au", "8l", 0, 0.3659, 0.3416], ["In", "4h", 0, 0.1912, 0.5]]}}, "notes_on_the_results": {"notes": ["The relaxed crystal is itself among the listed phases, one from Alexandria.", "No lower state came from starting with parallel spins."]}, "run_times": {"relaxation_and_ground_state": ["The learned potential PET-MAD, first guess at the structure, which DFT may not use (14 atoms): 16 s on 4 vCPUs (Intel Xeon).", "r²SCAN single point, 4 runs (14 atoms): from 13 s (96 k-points, light settings) to 24 s (96 k-points, spin-polarised, light settings) on 4 vCPUs (AMD EPYC), summing to 76 s.", "r²SCAN single point (14 atoms, 288 k-points): 12 s on 16 vCPUs (AMD EPYC).", "r²SCAN relaxation (14 atoms, 135 k-points, 5 steps): 17 s on 16 vCPUs (AMD EPYC).", "r²SCAN single point with band energies (14 atoms, 135 k-points, bands at 148 k-points): 25 s on 16 vCPUs (AMD EPYC).", "r²SCAN single point with density of states (14 atoms, 81 k-points, 648-point k-mesh for the density of states): 19 s on 16 vCPUs (AMD EPYC).", "r²SCAN+SOC single point with density of states (14 atoms, 81 k-points, 648-point k-mesh for the density of states): 59 s on 16 vCPUs (AMD EPYC).", "Together these used 41 vCPU-minutes."]}}